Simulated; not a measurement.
{"series": "CoCl* → Co* + Cl* on CoSi(100)", "what_changes": "the layer that covers the face", "about": "These values are gathered from the members' own records, and the series may have further members that aren't given here. A pair of members is compared in the methods that have both. The methods disagree on it if two put it in opposite orders, each by more than any stated margin, and it's otherwise too close to tell if one is within that margin. Signs are counted likewise. A percentage is null where the mean size is within the margin. Agreement between methods doesn't show that they're right.", "quantities": [{"quantity": "the top above the reactants, in eV", "methods_and_checks": ["Plane-wave PAW DFT. rev-vdW-DF2 made the structures and vibrations, from starts that learned potentials proposed, and r²SCAN+rVV10, optB88-vdW and RPBE are single points on those structures. optB88-vdW is close kin to rev-vdW-DF2, so their agreement shows little. RPBE has no dispersion, so it binds large fragments too weakly, to the slab and to each other. A star marks what is adsorbed. Energies are electronic, with no zero-point energy unless they say so. PET-MAD ran with D3 dispersion. A covered cell keeps its whole layer, and no barrier to getting through that is counted. Against 15 barriers of small molecules on Ru, Rh, Ir and NiAl, derived from measurements (three are those of functionals that match molecular beams, one of them RPBE), the mean absolute error was 0.41 eV (46% of the mean size) in rev-vdW-DF2, 0.50 (55%) in r²SCAN+rVV10, 0.35 (39%) in optB88-vdW and 0.16 (18%) in RPBE. On average rev-vdW-DF2 put the 7 from the gas 0.56 eV (77%) too low, the 5 splittings on the surface 0.29 eV (31%) too low and the 3 recombinations 0.28 eV (22%) too high. In rev-vdW-DF2, 29 differences between them of over 0.2 eV (0.87 on average) were 58% off, and 86% had the right sign. So rev-vdW-DF2 missed our pass mark (0.2 eV and 25%, with differences under 50% off and 85% right in sign). RPBE met it. Trends between faces are barely tested. No measured case had a halogen, a precursor or a large ligand, or was on Mo or a silicide. That check is of clean faces. Among spectators only two values were checked, water's binding among O on Ru and CO's barrier to burning among O on Rh (with 0.44 of a layer, against the measured 0.5), and the mean absolute error was 0.18 eV (20% of the mean size) in rev-vdW-DF2, 0.33 (37%) in r²SCAN+rVV10, 0.18 (21%) in optB88-vdW and 0.27 (30%) in RPBE. These are too few for a pass."], "members": [{"member": "none", "rev-vdW-DF2": 0.8, "r²SCAN+rVV10": 0.92, "optB88-vdW": 0.79, "RPBE": 0.74}, {"member": "Si*, 18 in the cell, or 15.4 a nm²", "note": "Its own record lists doubts. ", "rev-vdW-DF2": 0.05, "r²SCAN+rVV10": 0.02, "optB88-vdW": -0.06, "RPBE": -0.18}], "agreement": {"margin": 0.05, "all methods but RPBE": {"on_each_member's_sign": {"agree": 1, "disagree": 0, "too_close_to_tell": 1}, "on_each_pair's_order": {"agree": 1, "disagree": 0}}, "all methods": {"on_each_member's_sign": {"agree": 1, "disagree": 0, "too_close_to_tell": 1}, "on_each_pair's_order": {"agree": 1, "disagree": 0}}, "r²SCAN+rVV10 against rev-vdW-DF2": {"on_each_member's_sign": {"agree": 1, "disagree": 0, "too_close_to_tell": 1}, "on_each_pair's_order": {"agree": 1, "disagree": 0}, "mean_difference": 0.045, "mean_absolute_difference_as_percent_of_the_mean_size": 17.6, "mean_absolute_difference_in_changes_between_members_as_percent_of_their_mean_size": 20.0}, "optB88-vdW against rev-vdW-DF2": {"on_each_member's_sign": {"agree": 1, "disagree": 0, "too_close_to_tell": 1}, "on_each_pair's_order": {"agree": 1, "disagree": 0}, "mean_difference": -0.06, "mean_absolute_difference_as_percent_of_the_mean_size": 14.1, "mean_absolute_difference_in_changes_between_members_as_percent_of_their_mean_size": 13.3}, "RPBE against rev-vdW-DF2": {"on_each_member's_sign": {"agree": 1, "disagree": 0, "too_close_to_tell": 1}, "on_each_pair's_order": {"agree": 1, "disagree": 0}, "mean_difference": -0.145, "mean_absolute_difference_as_percent_of_the_mean_size": 34.1, "mean_absolute_difference_in_changes_between_members_as_percent_of_their_mean_size": 22.7}}}]}